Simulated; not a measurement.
{"series": "recombinative desorption, as the site changes (reaction: H* + H* → H₂(g); crystal: Si₀.₅Ge₀.₅; face: (001)-2×1; cover of the other sites: none; site's atoms: Ge and Ge; strain: that of growth on Si)", "what_changes": "the site", "about": "These values are gathered from the members' own records, and the series may have further members that aren't given here. A pair of members is compared in the methods that have both. The methods disagree on it if two put it in opposite orders, each by more than any stated margin, and it's otherwise too close to tell if one is within that margin. Signs are counted likewise. A percentage is null where the mean size is within the margin. Agreement between methods doesn't show that they're right.", "quantities": [{"quantity": "the barrier from the lowest earlier minimum on the surface to the saddle, in eV", "methods_and_checks": ["Plane-wave PAW DFT on slabs in the DFT code, with no zero-point terms. A learned potential proposed the structures, r²SCAN+rVV10 converged them, and any other method is a single point on those. This sort of step missed our check against measurements. Against 6 measured barriers to the desorption of H₂ from Si, Ge and diamond, and of HCl and HBr from Ge, with zero-point terms added and the lowest of our mechanisms for each, r²SCAN+rVV10 was off by 0.33 eV on average (15% of their mean size), and too high in 4. On the same structures the error was 0.34 eV (15%) in HSE06-D3(BJ), 0.43 eV (19%) in rev-vdW-DF2, 0.49 eV (21%) in RPBE. Of 8 differences over 0.3 eV between those cases, r²SCAN+rVV10 had the right sign in 8, and was off by 0.63 eV (39%) on average. Most of the references rest on desorption peaks with an assumed prefactor, and are uncertain by about 15%. The largest misses, on diamond, are each for one mechanism. RPBE has no dispersion term, so can put a state that dispersion binds, as it does a large adsorbed molecule, far too high. The methods' agreement is therefore also counted without it."], "members": [{"member": "at neighbouring atoms of two dimers in one row (Ge–H and Ge–H)", "note": "Its own record lists a doubt.", "r²SCAN+rVV10": 1.42, "HSE06-D3(BJ)": 1.49, "rev-vdW-DF2": 1.19, "RPBE": 1.21}, {"member": "at the two atoms of one dimer (Ge–H and Ge–H)", "note": "Its own record lists a doubt.", "r²SCAN+rVV10": 2.0, "HSE06-D3(BJ)": 2.0, "rev-vdW-DF2": 1.73, "RPBE": 1.76}], "agreement": {"margin": 0.03, "all methods but RPBE": {"on_each_member's_sign": {"agree": 2, "disagree": 0}, "on_each_pair's_order": {"agree": 1, "disagree": 0}}, "all methods": {"on_each_member's_sign": {"agree": 2, "disagree": 0}, "on_each_pair's_order": {"agree": 1, "disagree": 0}}, "HSE06-D3(BJ) against r²SCAN+rVV10": {"on_each_member's_sign": {"agree": 2, "disagree": 0}, "on_each_pair's_order": {"agree": 1, "disagree": 0}, "mean_difference": 0.035, "mean_absolute_difference_as_percent_of_the_mean_size": 2.0, "mean_absolute_difference_in_changes_between_members_as_percent_of_their_mean_size": 12.1}, "rev-vdW-DF2 against r²SCAN+rVV10": {"on_each_member's_sign": {"agree": 2, "disagree": 0}, "on_each_pair's_order": {"agree": 1, "disagree": 0}, "mean_difference": -0.25, "mean_absolute_difference_as_percent_of_the_mean_size": 14.6, "mean_absolute_difference_in_changes_between_members_as_percent_of_their_mean_size": 6.9}, "RPBE against r²SCAN+rVV10": {"on_each_member's_sign": {"agree": 2, "disagree": 0}, "on_each_pair's_order": {"agree": 1, "disagree": 0}, "mean_difference": -0.225, "mean_absolute_difference_as_percent_of_the_mean_size": 13.2, "mean_absolute_difference_in_changes_between_members_as_percent_of_their_mean_size": 5.2}}}, {"quantity": "the largest rise on the whole way from the reactants to the products, any desorption included, in eV", "methods_and_checks": ["Plane-wave PAW DFT on slabs in the DFT code, with no zero-point terms. A learned potential proposed the structures, r²SCAN+rVV10 converged them, and any other method is a single point on those. This sort of step missed our check against measurements. Against 6 measured barriers to the desorption of H₂ from Si, Ge and diamond, and of HCl and HBr from Ge, with zero-point terms added and the lowest of our mechanisms for each, r²SCAN+rVV10 was off by 0.33 eV on average (15% of their mean size), and too high in 4. On the same structures the error was 0.34 eV (15%) in HSE06-D3(BJ), 0.43 eV (19%) in rev-vdW-DF2, 0.49 eV (21%) in RPBE. Of 8 differences over 0.3 eV between those cases, r²SCAN+rVV10 had the right sign in 8, and was off by 0.63 eV (39%) on average. Most of the references rest on desorption peaks with an assumed prefactor, and are uncertain by about 15%. The largest misses, on diamond, are each for one mechanism. RPBE has no dispersion term, so can put a state that dispersion binds, as it does a large adsorbed molecule, far too high. The methods' agreement is therefore also counted without it."], "members": [{"member": "at neighbouring atoms of two dimers in one row (Ge–H and Ge–H)", "note": "Its own record lists a doubt.", "r²SCAN+rVV10": 1.42, "HSE06-D3(BJ)": 1.49, "rev-vdW-DF2": 1.19, "RPBE": 1.21}, {"member": "at the two atoms of one dimer (Ge–H and Ge–H)", "note": "Its own record lists a doubt.", "r²SCAN+rVV10": 2.0, "HSE06-D3(BJ)": 2.0, "rev-vdW-DF2": 1.73, "RPBE": 1.76}], "agreement": {"margin": 0.03, "all methods but RPBE": {"on_each_member's_sign": {"agree": 2, "disagree": 0}, "on_each_pair's_order": {"agree": 1, "disagree": 0}}, "all methods": {"on_each_member's_sign": {"agree": 2, "disagree": 0}, "on_each_pair's_order": {"agree": 1, "disagree": 0}}, "HSE06-D3(BJ) against r²SCAN+rVV10": {"on_each_member's_sign": {"agree": 2, "disagree": 0}, "on_each_pair's_order": {"agree": 1, "disagree": 0}, "mean_difference": 0.035, "mean_absolute_difference_as_percent_of_the_mean_size": 2.0, "mean_absolute_difference_in_changes_between_members_as_percent_of_their_mean_size": 12.1}, "rev-vdW-DF2 against r²SCAN+rVV10": {"on_each_member's_sign": {"agree": 2, "disagree": 0}, "on_each_pair's_order": {"agree": 1, "disagree": 0}, "mean_difference": -0.25, "mean_absolute_difference_as_percent_of_the_mean_size": 14.6, "mean_absolute_difference_in_changes_between_members_as_percent_of_their_mean_size": 6.9}, "RPBE against r²SCAN+rVV10": {"on_each_member's_sign": {"agree": 2, "disagree": 0}, "on_each_pair's_order": {"agree": 1, "disagree": 0}, "mean_difference": -0.225, "mean_absolute_difference_as_percent_of_the_mean_size": 13.2, "mean_absolute_difference_in_changes_between_members_as_percent_of_their_mean_size": 5.2}}}, {"quantity": "the reaction energy, in eV", "methods_and_checks": ["Plane-wave PAW DFT on slabs in the DFT code, with no zero-point terms. A learned potential proposed the structures, r²SCAN+rVV10 converged them, and any other method is a single point on those. This sort of step missed our check against measurements. Against 6 measured barriers to the desorption of H₂ from Si, Ge and diamond, and of HCl and HBr from Ge, with zero-point terms added and the lowest of our mechanisms for each, r²SCAN+rVV10 was off by 0.33 eV on average (15% of their mean size), and too high in 4. On the same structures the error was 0.34 eV (15%) in HSE06-D3(BJ), 0.43 eV (19%) in rev-vdW-DF2, 0.49 eV (21%) in RPBE. Of 8 differences over 0.3 eV between those cases, r²SCAN+rVV10 had the right sign in 8, and was off by 0.63 eV (39%) on average. Most of the references rest on desorption peaks with an assumed prefactor, and are uncertain by about 15%. The largest misses, on diamond, are each for one mechanism. RPBE has no dispersion term, so can put a state that dispersion binds, as it does a large adsorbed molecule, far too high. The methods' agreement is therefore also counted without it."], "members": [{"member": "at neighbouring atoms of two dimers in one row (Ge–H and Ge–H)", "note": "Its own record lists a doubt.", "r²SCAN+rVV10": 1.0, "HSE06-D3(BJ)": 0.95, "rev-vdW-DF2": 0.64, "RPBE": 0.47}, {"member": "at the two atoms of one dimer (Ge–H and Ge–H)", "note": "Its own record lists a doubt.", "r²SCAN+rVV10": 1.22, "HSE06-D3(BJ)": 1.19, "rev-vdW-DF2": 0.81, "RPBE": 0.66}], "agreement": {"margin": 0.03, "all methods but RPBE": {"on_each_member's_sign": {"agree": 2, "disagree": 0}, "on_each_pair's_order": {"agree": 1, "disagree": 0}}, "all methods": {"on_each_member's_sign": {"agree": 2, "disagree": 0}, "on_each_pair's_order": {"agree": 1, "disagree": 0}}, "HSE06-D3(BJ) against r²SCAN+rVV10": {"on_each_member's_sign": {"agree": 2, "disagree": 0}, "on_each_pair's_order": {"agree": 1, "disagree": 0}, "mean_difference": -0.04, "mean_absolute_difference_as_percent_of_the_mean_size": 3.6, "mean_absolute_difference_in_changes_between_members_as_percent_of_their_mean_size": 9.1}, "rev-vdW-DF2 against r²SCAN+rVV10": {"on_each_member's_sign": {"agree": 2, "disagree": 0}, "on_each_pair's_order": {"agree": 1, "disagree": 0}, "mean_difference": -0.385, "mean_absolute_difference_as_percent_of_the_mean_size": 34.7, "mean_absolute_difference_in_changes_between_members_as_percent_of_their_mean_size": 22.7}, "RPBE against r²SCAN+rVV10": {"on_each_member's_sign": {"agree": 2, "disagree": 0}, "on_each_pair's_order": {"agree": 1, "disagree": 0}, "mean_difference": -0.545, "mean_absolute_difference_as_percent_of_the_mean_size": 49.1, "mean_absolute_difference_in_changes_between_members_as_percent_of_their_mean_size": 13.6}}}]}